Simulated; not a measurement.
{"formula": "Mn4CoGaN2", "space_group": "P-6m2", "property": "Bader charges", "method": {"name": "r²SCAN, with Bader's analysis of the density", "program": "our DFT code", "known_error": "In our tests on over 100 crystals, our DFT code's and VASP's mean charges of an element differed by 0.01 e in the median, and by about 0.3 e at most, in perchlorates, where our DFT code's match a calculation with all the electrons."}, "notes": ["Sites are numbered by element in the order of the structure's list, and are given only where an element's atoms differ by 0.05 e or more.", "A Bader charge is not an oxidation state: in a salt it's usually smaller, and in an alloy it also counts how the atoms share the space.", "Our own script averages the atoms' charges, and gives any maximum of the density on a bond between two like atoms of a non-metal or metalloid to those atoms.", "Electrons between the atoms, as in an electride, count as an atom's unless the density has a maximum there.", "The remaining notes are on the crystal's structure and ground state.", "r²SCAN can give a metal moments that are too large, or that the real one lacks, and can choose the wrong order.", "r²SCAN's large moments on Mn made several metals' volumes over 5% too large in our tests."], "caution": "The crystal's structure or ground state is in some doubt; see the notes after the results.", "structure": {"cell": {"a": 2.87, "c": 12.8}, "sites": [["Mn", "2g", 0, 0, 0.3338], ["Mn", "2h", "1/3", "2/3", 0.1519], ["Co", "1a", 0, 0, 0], ["Ga", "1d", "1/3", "2/3", 0.5], ["N", "2i", "2/3", "1/3", 0.2446]], "relaxed_in": "r²SCAN", "starting_structure": "a calculated one from the Open Quantum Materials Database"}, "values": {"mean_charges_e": {"Mn": 0.95, "Co": -0.38, "Ga": -0.37, "N": -1.52}, "charges_of_unlike_sites_e": {"Mn1": 0.97, "Mn2": 0.92}, "mean_basin_volumes_Å3": {"Mn": 10.1, "Co": 14.7, "Ga": 16.8, "N": 9.7}}, "ground_state": {"method": "r²SCAN", "program": "our DFT code", "energy_above_hull_meV_per_atom": 148, "magnetic_order": "antiferromagnetic"}, "notes_on_the_results": {"notes": ["The remaining notes are on the crystal's structure and ground state.", "In its magnetic order, a distortion shifts atoms by up to 0.08 Å, which is averaged out in the structure that is given."]}, "run_times": {"this_property": ["Our DFT code, r²SCAN single point with Bader charges (16 atoms, 648 k-points, spin-polarised): 2.0 min on 16 vCPUs (Intel Xeon)."]}}